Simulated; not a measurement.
{"formula": "FeAl2", "space_group": "Fddd", "property": "surface energy and band edges", "of": {"face": "(0 1 0)", "termination": "Al, with Fe at 0.59 Å beneath it as cut"}, "method": {"name": "r²SCAN on a slab, with HSE06 for the band edges that are marked so", "program": "dft", "known_error": "Magnets with a gap are untested, and on ten faces of other crystals ionisation energies were on average 0.8 eV too low in r²SCAN and 0.4 eV off in HSE06, and up to 1.7 and 1.1 too low."}, "notes": ["The slab was started in the crystal's magnetic order, and no other was tried at the face.", "The band edges given are the crystal's own.", "The surface stress is rough: in our test on one face of a metal, it went from 0.8 to 1.9 N/m with the mesh and the thickness.", "The moments are sizes, for each element's outermost atoms, however deep those lie. Each is within a sphere whose radius is about 0.4 of its atom's shortest bond, so a change in that bond at the face changes the value by that alone.", "The cut breaks 29.9 Fe–Al (2.55 to 2.69 Å) and 20.0 Al–Al (2.56 to 2.72 Å) bonds per nm², for the two new faces together.", "The slab's atoms weren't shaken in DFT, so any distortion that orders the orbitals at the face may have been missed. In our tests with a U on six faces whose ions have a choice of orbitals, shaking lowered two surface energies, by 12 and 23%.", "The slab is bare and stoichiometric. A learned potential (PET-OMat) chose its cut and starting positions, from which r²SCAN relaxed it, with its middle held. A reconstruction may have been missed.", "The remaining notes are on the crystal's structure and ground state.", "r²SCAN puts the magnetic metals Cr, Fe and Co too low in energy beside many of their compounds, so one that has been made can seem unstable, most of all where that element is among its competing phases.", "In an intermetallic compound, boride, carbide or silicide of a transition metal, the gap in r²SCAN can be too wide as well as too narrow.", "r²SCAN can choose the wrong magnetic order, or give one to a crystal that really has none."], "caution": "Some of these results are doubtful; see the notes after them.", "structure": {"origin_choice": 2, "cell": {"a": 4.653, "b": 7.807, "c": 8.612}, "sites": [["Fe", "8a", 0.125, 0.125, 0.125], ["Al", "16f", 0.125, 0.4511, 0.125]], "relaxed_in": "r²SCAN", "starting_structure": "a calculated one from the Alexandria database", "slab": {"atoms": 36, "thickness_A": 23.4, "surface_cell": {"a": 4.65, "b": 4.89, "gamma": 118.4}}}, "values": {"surface_energy_J_per_m2": 2.18, "ionisation_energy_eV": 4.91, "electron_affinity_eV": 4.5, "ionisation_energy_hse06_eV": 4.86, "electron_affinity_hse06_eV": 4.53, "work_function_eV": 4.74, "gap_at_face_eV": 0.0, "tensile_surface_stress_averaged_over_directions_N_per_m": -0.5, "outer_atoms_move_out_from_slab_middle_A": {"Al": 0.0}, "moment_within_spheres_of_topmost_atoms_μB": {"Fe": 2.3}, "their_moment_within_spheres_in_the_crystal_μB": {"Fe": 1.67}}, "ground_state": {"method": "r²SCAN", "program": "dft", "energy_above_hull_meV_per_atom": 31, "magnetic_order": "antiferromagnetic"}, "notes_on_the_results": {"notes": ["The slab has no gap. That may be because its faces have states of their own, but also because its d or f electrons have filled other orbitals than in the crystal, so all its values are doubtful.", "HSE06 was run on a mesh that is coarse for a slab with no gap, so its band edges are less sure.", "The remaining notes are on the crystal's structure and ground state.", "The crystal lies 31 meV per atom above another structure of this formula, one built by analogy with a form of RuAl₂, in space group I4/mmm."]}, "run_times": {"this_property": ["The learned potential PET-OMat, first guess at the structure, which DFT may not use (6 atoms): 8 s on 4 vCPUs (AMD EPYC).", "The learned potential PET-OMat, screening and relaxations of candidate slabs, 3 runs (at most 96 atoms): from 42 s (1 face) to 2.2 min (13 faces) on 16 vCPUs (AMD EPYC), summing to 3.8 min.", "r²SCAN relaxation in a fixed cell, 9 runs (spin-polarised, cell with vacuum): from 32 s (24 atoms, 25 k-points, 5 steps) to 3.1 min (36 atoms, 64 k-points, 3 steps) on 16 vCPUs, summing to 13 min.", "r²SCAN single point, 12 runs (spin-polarised): from 14 s (6 atoms, 2,304 k-points) to 4.0 min (36 atoms, 144 k-points, cell with vacuum) on 16 vCPUs, summing to 17 min.", "HSE06 single point with band energies (6 atoms, 105 k-points, bands at 4 k-points, spin-polarised): 31 s on 16 vCPUs (Intel Xeon).", "HSE06 single point (6 atoms, 105 k-points, spin-polarised): 37 s on 16 vCPUs (AMD EPYC).", "r²SCAN single point with band energies, 2 runs (6 atoms, bands at 1 k-point, spin-polarised): 6 s (105 k-points) and 9 s (256 k-points) on 4 vCPUs (Intel Xeon).", "HSE06 single point, 3 runs (24 atoms, 25 k-points, spin-polarised, cell with vacuum): 3.1 to 6.7 min each on 16 vCPUs, summing to 13 min.", "Together these used 13 vCPU-hours.", "These runs were for 3 cuts of its faces together."]}}